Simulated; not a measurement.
{"formula": "Mn2Pd8S", "space_group": "Immm", "property": "orbital make-up of the electronic states", "method": {"name": "r²SCAN, with Löwdin's projections of the states", "program": "our DFT code", "known_error": "In our tests on 61 crystals, our DFT code and VASP agreed within 0.05 eV on a centre and 1 point on a share nine times in ten, but another choice of orbitals often changes a share by 10 to 60% of itself, and typically moves a centre by 0.1 eV, or by 0.3 for an early metal's d and 0.7 for a metal's p."}, "notes": ["Our DFT code projects the states on free atoms' orbitals, made orthogonal by Löwdin's method, and our own script averages over energy, so counts and shares are approximate.", "A shell's centre is the mean energy of the middle 80% of its filled states, over all its element's atoms, and its marks are the means around their 10% and 90% points. Its count includes its share of the bonds, so a formally empty shell has one too.", "Energies are from the Fermi level, and states are counted down to −12 eV, or −17 for S 3p. A shell may have gaps between its marks, so its centre is a mean and needn't be a level. Weight in a distant band can pull a mark far out, and the centre too.", "Densities of states are of both spins, and are converged to about 5%, except beside narrow peaks and in dips. Those at the Fermi level are averaged over about 0.1 eV, so beside a steep edge they take in its tail.", "The rest of the states lies in shells that aren't named, such as most elements' outer s, or in no orbital, as between the atoms. Most metals' empty p shells aren't projected on, so their neighbours' counts and shares take in part of that weight.", "The remaining notes are on the crystal's structure and ground state.", "A non-collinear magnetic order, of which none was calculated, may be lower.", "r²SCAN can give a metal moments that are too large, or that the real one lacks, and can choose the wrong order."], "values": {"filled_shells": {"Mn 3d": {"electrons_per_atom": 5.4, "centre_eV": -2.98, "lower_mark_eV": -4.6, "upper_mark_eV": -1.2}, "Pd 4d": {"electrons_per_atom": 9.3, "centre_eV": -2.78, "lower_mark_eV": -4.8, "upper_mark_eV": -1.0}, "S 3p": {"electrons_per_atom": 4.3, "centre_eV": -6.14, "lower_mark_eV": -7.5, "upper_mark_eV": -1.2}}, "states_at_the_fermi_level_per_eV_per_atom": 0.36, "mean_states_per_eV_per_atom_in_ranges_from_the_fermi_level": {"−1.5 to 0 eV": 1.22, "−0.3 to 0 eV": 0.38, "0 to 0.3 eV": 0.39, "0 to 1.5 eV": 0.33}, "shares_at_the_fermi_level_percent": {"Pd 4d": 57, "S 3p": 14, "Mn 3d": 7, "the rest": 23}, "states_at_the_fermi_level_per_eV_per_atom_of_its_element": {"Mn 3d": 0.14, "Pd 4d": 0.28, "S 3p": 0.54}}, "structure": {"cell": {"a": 4.489, "b": 5.599, "c": 13.278}, "sites": [["Mn", "4i", 0, 0, 0.1874], ["Pd", "4g", 0, 0.246, 0], ["Pd", "4j", 0.5, 0, 0.3111], ["Pd", "8l", 0, 0.2577, 0.3666], ["S", "2c", 0.5, 0.5, 0]], "relaxed_in": "r²SCAN", "starting_structure": "a calculated one from the Alexandria database"}, "ground_state": {"method": "r²SCAN", "program": "our DFT code", "energy_above_hull_meV_per_atom": 49, "magnetic_order": "antiferromagnetic"}, "notes_on_the_results": {"notes": ["Within 1.5 eV of the Fermi level the density of states, per eV and atom and averaged over about 0.1 eV, is highest (2.07) at −1.30 eV. Within 1.5 eV of the Fermi level it is lowest (0.20) at +0.75 eV.", "The remaining notes are on the crystal's structure and ground state.", "Another structure of this formula, one built by analogy with a form of Pd₈In₂Se, in space group P4/mmm, lies 48 meV per atom below the crystal."]}, "run_times": {"this_property": ["Our DFT code, r²SCAN single point with density of states (22 atoms, 168 k-points, 900-point k-mesh for the density of states, spin-polarised): 4.1 min on 16 vCPUs (Intel Xeon)."]}}